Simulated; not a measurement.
{"formula": "CmAsO4", "space_group": "I4_1/a", "property": "electric field gradients and quadrupole couplings", "method": {"name": "r²SCAN", "program": "dft", "known_error": "In our tests on 74 crystals, none a known magnet or with a U, 83 quadrupole couplings lay typically 10% from the measured ones, but small ones can be far off, and in four salts with nearly degenerate d orbitals Fe's Mössbauer splittings were mostly 1.6 to 3 times too large."}, "notes": ["The gradients are for atoms at rest. Vzz is the tensor's principal value of largest size. A coupling is the size of eQVzz/h, for the isotope's tabulated quadrupole moment Q (Stone, IAEA, INDC(NDS)-0833, 2021).", "Spin–orbit coupling is left out, which can move the gradients at and beside Cm. In our tests it moved some heavy elements' by next to nothing, and Bi's in Bi₂Se₃ by over half.", "The gradients are those of the magnetic state, whose order, uneven filling of the orbitals or slight distortion can give a site a gradient or an asymmetry that the structure's symmetry forbids. Where it makes a site's atoms differ, the largest is given. An NQR line leaves out the hyperfine field of that order, which would split it.", "The remaining notes are on the crystal's structure and ground state.", "Nearly all the compounds of Cm from which the hull is built are copies of like elements' compounds, so a missing competing phase is likelier than usual.", "The gap in r²SCAN is typically 20 to 30% too narrow, by our tests.", "With spin–orbit coupling a gap in r²SCAN is usually too narrow, so it needn't be nearer the real one than the gap without.", "r²SCAN can choose the wrong magnetic order, or give one to a crystal that really has none."], "values": {"sites": {"Cm": {"Vzz_1e21_V_per_m2": null}, "As": {"Vzz_1e21_V_per_m2": 3.7, "asymmetry": 0.0, "Vzz_axis": "along c", "isotope": "75As", "quadrupole_coupling_size_MHz": 27.8, "highest_NQR_line_MHz": 13.9}, "O": {"Vzz_1e21_V_per_m2": 13.5, "asymmetry": 0.25, "isotope": "17O", "quadrupole_coupling_size_MHz": 8.34, "highest_NQR_line_MHz": 2.47}}}, "structure": {"origin_choice": 2, "cell": {"a": 5.104, "c": 11.563}, "sites": [["Cm", "4a", 0, 0.25, 0.125], ["As", "4b", 0, 0.25, 0.625], ["O", "16f", 0.1377, 0.0036, 0.7026]], "relaxed_in": "r²SCAN", "starting_structure": "a guess, made by putting other elements into another crystal's structure, with its cell estimated from like compounds, by learned potentials and a fit to DFT's volumes"}, "ground_state": {"method": "r²SCAN", "program": "dft", "energy_above_hull_meV_per_atom": 0, "magnetic_order": "antiferromagnetic"}, "notes_on_the_results": {"notes": ["In 10²¹ V/m², Vzz comes out as −8.06 (asymmetry 0.00) at Cm. That isn't given as a value, since the f shell may be partly filled, and this calculation can't be relied on for which of its orbitals are filled.", "By Löwdin's projections, As's p orbital along the axis of Vzz holds 0.66 electrons, and the two across it 0.66 each on average. These counts move charge from anions to cations, so they compare only between sites with like neighbours, and to about 0.03 electron. In our tests an imbalance of under 0.2 electron followed the gradient poorly."]}, "run_times": {"this_property": ["r²SCAN single point with electric field gradients (12 atoms, 256 k-points, spin-polarised): 78 s on 4 vCPUs (Intel Xeon).", "r²SCAN single point (12 atoms, 256 k-points, spin-polarised): 88 s on 4 vCPUs (Intel Xeon).", "Together these used 11 vCPU-minutes."]}}